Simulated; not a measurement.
{"formula": "TlAg3HfS4", "space_group": "P-43m", "property": "relaxed structure and formation energy", "method": {"name": "r²SCAN+rVV10", "program": "our DFT code"}, "notes": ["A learned potential took the relaxation's first steps, and DFT finished it. No distortion of lower symmetry was looked for, except any that an order of spins or orbitals brings, so the crystal may be unstable against one.", "The values with spin–orbit coupling rest on a further run, with no atom moved. All the others leave it out. In our tests on six compounds, our DFT code and VASP differed by 0.01 eV per atom on average in the coupling's effect on the formation energy.", "The hull is built from a list of measured and predicted phases of these elements, in the same method. Most of those were relaxed by a learned potential and then loosely by DFT, which in a few left the potential's cell as it was.", "In our tests the cohesive energies of 22 transition metals missed by 0.4 eV per atom on average, and a compound carries its elements' errors in proportion.", "Without spin–orbit coupling, which lowers free atoms of Tl, Pb, Bi and Po, the cohesive energy is too high.", "Our list of phases has no other structure of this formula, so none was compared.", "r²SCAN+rVV10 puts Cu's and Ag's filled d levels too high, so such a compound's gap is typically 0.6 to 1.1 eV too narrow, and can close.", "With spin–orbit coupling a gap in r²SCAN+rVV10 is usually too narrow, so it needn't be nearer the real one than the gap without."], "values": {"formation_energy_eV_per_atom": -0.655, "energy_above_hull_meV_per_atom": 91, "cohesive_energy_eV_per_atom": 4.08, "band_gap_eV": 2.22, "gap_is_direct": false, "least_direct_gap_eV": 2.84, "density_g_per_cm3": 5.77, "volume_Å3_per_atom": 26.68, "magnetic_order": "none", "formation_energy_with_spin_orbit_eV_per_atom": -0.635, "band_gap_with_spin_orbit_eV": 2.08, "least_direct_gap_with_spin_orbit_eV": 2.7, "dimensions_of_bonding": 3, "is_polar": false, "nearest_neighbours_Å": {"Hf–S": 2.39, "Ag–S": 2.61, "Tl–S": 2.99}, "neighbours": {"Tl": "4 S at 2.99 Å [TlS₄ tetrahedron]", "Ag": "4 S at 2.61 Å and 2 Hf at 3.11 Å [AgS₄ tetrahedron, angles 97 to 116°]", "Hf": "4 S at 2.39 Å and 6 Ag at 3.11 Å [HfS₄ tetrahedron]", "S": "1 Hf at 2.39 Å, 3 Ag at 2.61 Å and 1 Tl at 2.99 Å"}, "lowest_mixture_of_other_formulas": [{"formula": "Ag2S", "space_group": "P2_1/c", "share_of_atoms": 0.333, "formation_energy_eV_per_atom": -0.107, "structure_is_from": "the Materials Project"}, {"formula": "Ag2HfS3", "space_group": "Cmce", "share_of_atoms": 0.333, "formation_energy_eV_per_atom": -0.958, "structure_is_from": "the Materials Project"}, {"formula": "Tl2HfS3", "space_group": "P2_1/m", "share_of_atoms": 0.333, "formation_energy_eV_per_atom": -1.174, "structure_is_by_analogy": true}], "energy_above_that_mixture_meV_per_atom": 91}, "structure": {"cell": {"a": 6.215}, "sites": [["Tl", "1a", 0, 0, 0], ["Ag", "3c", 0, 0.5, 0.5], ["Hf", "1b", 0.5, 0.5, 0.5], ["S", "4e", 0.278, 0.278, 0.278]], "relaxed_in": "r²SCAN+rVV10", "before_relaxation": {"source": "a calculated one from the Open Quantum Materials Database", "space_group": "P-43m", "cell": {"a": 6.294}, "sites": [["Tl", "1a", 0, 0, 0], ["Ag", "3c", 0, 0.5, 0.5], ["Hf", "1b", 0.5, 0.5, 0.5], ["S", "4e", 0.2793, 0.2793, 0.2793]]}}, "notes_on_the_results": {"notes": ["Through its 4 S, Tl shares corners with 12 Ag and 4 Hf. Through its 4 S, Ag shares edges with 2 Hf, and corners with 4 Tl and 8 Ag (Ag–S–Ag 115°). Through its 4 S, Hf shares edges with 6 Ag, and corners with 4 Tl.", "The formation energy is relative to hcp Tl, fcc Ag, hcp Hf and orthorhombic S₈.", "No moments survive from a start with parallel spins.", "The band gap is indirect, from R to Γ. The least direct gap lies at X."], "on_the_method": {"known_error": "On compounds with a large volume per atom in our tests, it missed measured formation enthalpies by 0.06 eV per atom and volumes by 1.7% on average. Its competing phases and elements may have used any of our builds. Put on one zero, their energies agreed within 0.13 meV per atom in nine of ten, but about one magnetic run in fifty ended in another state."}}, "run_times": {"relaxation_and_ground_state": ["The learned potential PET-MAD, first guess at the structure, which DFT may not use (9 atoms): 15 s on 4 vCPUs (Intel Xeon).", "Our DFT code, r²SCAN+rVV10 single point, 2 runs (9 atoms): 11 s (32 k-points) and 24 s (54 k-points, spin-polarised) on 4 vCPUs (Intel Xeon).", "Our DFT code, r²SCAN+rVV10 relaxation (9 atoms, 54 k-points, 5 steps): 29 s on 4 vCPUs (Intel Xeon).", "Our DFT code, r²SCAN+rVV10 relaxation (9 atoms, 256 k-points, 2 steps): 4 s on 16 vCPUs (AMD EPYC).", "Our DFT code, r²SCAN+rVV10 single point with band energies, 2 runs (9 atoms, 54 k-points): 13 s (bands at 8 k-points) and 14 s (bands at 19 k-points) on 4 vCPUs (Intel Xeon).", "Our DFT code, r²SCAN+rVV10+SOC single point with band energies, 2 runs (9 atoms, 32 k-points): 5 s (with a search for the band edges over many further k-points) and 6 s (bands at 8 k-points) on 16 vCPUs (AMD EPYC).", "Together these used 11 vCPU-minutes."]}}